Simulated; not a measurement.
{"formula": "NbFeNi4", "space_group": "F-43m", "property": "magnetocrystalline anisotropy and orbital moments", "method": {"name": "r²SCAN with spin–orbit coupling, by second variation with a local stand-in for r²SCAN's exchange–correlation kernel in the spins' response", "program": "dft", "known_error": "We haven't tested its orbital moments against measurements."}, "notes": ["Orbital moments are means over a site's atoms, within atomic spheres, in second variation, and positive where parallel to the atom's spin.", "The finest k-mesh has 512 points, with 52 empty bands and a smearing of 0.1 eV.", "The remaining notes are on the crystal's structure and ground state.", "r²SCAN puts the magnetic metals Cr, Fe and Co too low in energy beside many of their compounds, so one that has been made can seem unstable, most of all where that element is among its competing phases.", "r²SCAN can give a metal moments that are too large, or that the real one lacks, and can choose the wrong order."], "values": {"anisotropy_constant_MJ_per_m3": null, "spin_magnetisation_T": 0.56, "orbital_moments_μB": {"spins along a": {"Nb": -0.01, "Fe": 0.056, "Ni": 0.019}}}, "structure": {"cell": {"a": 6.592}, "sites": [["Nb", "4a", 0, 0, 0], ["Fe", "4c", 0.25, 0.25, 0.25], ["Ni", "16e", 0.6245, 0.6245, 0.6245]], "relaxed_in": "r²SCAN", "starting_structure": "a calculated one from the Alexandria database"}, "ground_state": {"method": "r²SCAN", "program": "dft", "energy_above_hull_meV_per_atom": 97, "magnetic_order": "ferromagnetic"}, "notes_on_the_results": {"notes": ["Spin–orbit coupling is added to the collinear state by second variation. In r²SCAN the spin moments within atomic spheres are Nb −0.44, Fe 3.04, Ni 0.35 μB.", "The crystal and its order are cubic, so to second order in the coupling no direction is favoured. The fourth-order constant that is left isn't calculated. In a metal it is usually some hundredths of a MJ/m³, but can be much more where an atom has a large orbital moment."]}, "run_times": {"this_property": ["r²SCAN single point with force-theorem magnetic anisotropy (6 atoms, 8×8×8 k-mesh, spin-polarised): 62 s on 4 vCPUs (Intel Xeon)."]}}